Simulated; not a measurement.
{"material": "amorphous Al₇₈Si₂₂ oxide", "family": "amorphous high-κ oxides", "design": {"base": "Al", "second": "Si", "second_percent": 22, "third": null, "third_percent": 0, "fourth": null, "fourth_percent": 0, "nitrogen": 0}, "nominal_atomic_percent": {"Al": 29.89, "O": 61.69, "Si": 8.43}, "method": "The learned potential PET-MAD-S 1.6 cooled 6 melts of about 100 atoms (starting temperature 3600 to 4400 K) at 79 to 97 K/ps, with its pressure corrected to DFT's, to 45% of their starting temperature, and then to 300 K in a few ps. r²SCAN+rVV10 then relaxed each glass's atoms and volume at 0 K. Springs kept the hot anions from pairing. So fast a quench leaves more disorder than a real glass has, and the composition may really crystallise or unmix. VASP then calculated the cells in r²SCAN+rVV10 at one k-point, without spin. A cell counts as relaxed if no force is over 0.15 eV/Å. A learned potential proposes how the ions follow a strain or a field, and directions in which it slides are pinned. That can leave one cell's modulus a fifth too high. The moduli are Voigt's averages, an upper bound. Neighbours are counted within 1.32 times the cation's usual distance to its three nearest anions, and their means are over the cations. The mean bond length averages each kind of bond's median. The formation energy is from the elements' crystals and molecules, whose runs had their own cutoff and k-meshes, with no correction. The electrons' responses are plain r²SCAN's. The spectrum is of independent electrons on a finer mesh, with the empty bands raised by HSE06's shift. Tauc's line is fitted where α is 30,000 to 200,000 per cm, and no gap is given where it ends well below the cells' lowest transitions. The index is at 633 nm, from ε∞ in a finite field, with that spectrum's dispersion.", "check_against_measurements": {"summary": "Against measurements on dense films and bulk glasses of oxides and oxynitrides, this method's mean error, and its root-mean-square error in a change, were: density 1% low and 5% (45 cases); Young's modulus 18% low and 21% (29 cases); index 1% high and 3% (34 cases); dielectric constant κ 3% low and 37% (76 cases); Tauc gap 13% low and 23% (31 cases, and 1 with no value). Over amorphous materials of all sorts, they were 1% high and 2% for 50 bond lengths, and 1% high and 13% for 53 coordination numbers. No formation energy or thermal conductivity was compared.", "properties": {"density": {"bar": "met", "least_change_taken_as_resolved": "12%"}, "Young's modulus": {"bar": "missed, with an error in a change of 21% (23% among films), against a bar of 11% and 64% for predicting no change", "least_change_taken_as_resolved": "26%"}, "refractive index": {"bar": "missed, with an error in a change of 4.1% among films, against a bar of 3.5% and 19% for predicting no change", "least_change_taken_as_resolved": "7%"}, "dielectric constant κ": {"bar": "missed, with an error in a change of 37% (45% among films), against a bar of 15% and 90% for predicting no change", "least_change_taken_as_resolved": "57%"}, "Tauc gap": {"bar": "missed, with an error in a change of 23%, against a bar of 9% and 39% for predicting no change", "least_change_taken_as_resolved": "26%"}, "mean bond length": {"bar": "missed, with an error in a change of 2.7% among films, against a bar of 2% and 22% for predicting no change", "least_change_taken_as_resolved": "4%"}, "mean coordination number": {"bar": "missed, with an error in a change of 13% (15% among films), against a bar of 10% and 69% for predicting no change", "least_change_taken_as_resolved": "17%"}}}, "density_g_per_cm3": {"mean": 3.03, "standard_error": 0.019, "cells": 6}, "youngs_modulus_gpa": {"mean": 129.615, "standard_error": 8.821, "cells": 5}, "refractive_index": {"mean": 1.642, "standard_error": 0.006, "cells": 4}, "static_dielectric_constant": {"mean": 7.726, "standard_error": 0.188, "cells": 4}, "tauc_gap_ev": {"mean": 5.908, "standard_error": 0.041, "cells": 4}, "mean_coordination": {"mean": 4.481, "standard_error": 0.04, "cells": 6}, "mean_bond_length_angstrom": {"mean": 1.78, "standard_error": 0.004, "cells": 6}, "formation_energy_ev_per_atom": {"mean": -3.14, "standard_error": 0.004, "cells": 6}, "reuss_lower_bound_on_youngs_modulus_gpa": 117.952, "neighbours": {"Al": {"O": {"number": 4.606, "median_distance_angstrom": 1.817}}, "O": {"Al": {"number": 2.228, "median_distance_angstrom": 1.817}, "Si": {"number": 0.554, "median_distance_angstrom": 1.631}}, "Si": {"O": {"number": 4.039, "median_distance_angstrom": 1.631}}}, "spectrum": {"note": "Near and below the gap it includes the defect states that so fast a quench leaves.", "photon_energy_ev": [4.9, 5.4, 5.9, 6.4, 6.9, 7.4, 7.9, 8.4, 8.9], "epsilon_2": [0.0, 0.0, 0.02, 0.063, 0.167, 0.325, 0.531, 0.717, 0.885]}, "notes_on_the_results": {"remarks": ["Cell 1 gave no elastic constants. They came out unstable, which this method's noise can cause.", "HSE06's highest filled and lowest empty levels at Γ, which may be a defect's, lie 5.51, 5.72, 5.56, 5.67 eV apart in the cells. It puts the six levels on each side of the gap 1.16 eV further apart, on average, than r²SCAN does.", "Tauc's line is fitted to the cells' mean r²SCAN spectrum of independent electrons, raised by that much, where α is 30,000 to 200,000 cm⁻¹. α first reaches 10,000 cm⁻¹ at 6.40 eV and 100,000 cm⁻¹ at 7.85 eV.", "The cells' own indices are 1.654, 1.627, 1.642, 1.646, and those cells' mean density is 3.028 g/cm³."]}, "run_times": ["melt and quench on the learned potential PET-MAD-S 1.6, 6 runs (99 to 102 atoms): 2,827 to 8,168 s each on 4 vCPUs (AMD EPYC, Intel Xeon).", "r²SCAN+rVV10 relaxation in VASP, 6 runs (99 to 102 atoms): 148 to 324 s each on 16 vCPUs (AMD EPYC, Intel Xeon).", "r²SCAN response to a field in VASP, 4 runs (99 to 102 atoms): 338 to 561 s each on 16 vCPUs (Intel Xeon).", "r²SCAN+rVV10 force constants in VASP, 4 runs (99 to 102 atoms): 400 to 535 s each on 16 vCPUs (AMD EPYC, Intel Xeon).", "r²SCAN+rVV10 elastic constants in VASP, with no result: 936 s on 16 vCPUs (AMD EPYC).", "HSE06 levels in VASP, 4 runs (99 to 102 atoms): 76 to 144 s each on 16 vCPUs (AMD EPYC, Intel Xeon).", "r²SCAN optical spectrum in VASP, 4 runs (99 to 102 atoms): 220 to 470 s each on 16 vCPUs (AMD EPYC, Intel Xeon).", "r²SCAN+rVV10 elastic constants in VASP, 5 runs (99 to 102 atoms): 489 to 933 s each on 16 vCPUs (AMD EPYC, Intel Xeon)."]}